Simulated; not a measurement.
{"formula": "Pd2Ag3", "space_group": "P4/mmm", "property": "optical response and colour of a metal", "method": {"name": "r²SCAN", "program": "dft", "known_error": "In our tests on 21 metals, its reflectance near 633 nm missed the measured one by 4 percentage points in the median, but by 19 to 28 in copper, TiN and AuAl₂, and in an earlier test by 38 in VN."}, "notes": ["The spectrum is that of independent particles, without local fields or spin–orbit coupling. The free electrons' damping isn't calculated, but taken as 0.1 eV. The transitions between bands are smeared by 0.1 eV, and their lifetimes, which would smooth peaks and dips, are left out.", "A reflectance is a flat surface's at normal incidence, and the colour is that of its mirror reflection in daylight. They and ε are means over polarisations. The film is free-standing and has that mean ε, and the sunlight is AM1.5G. The sphere is far smaller than the wavelength, and a value for a range is a mean over photon energy.", "r²SCAN puts the filled d bands of Ag too high, so any transitions from them begin too low, in a true metal by some tenths of an eV.", "The lowest plasmon is taken as the first energy at which ε₁ rises through zero with an ε₂ under 2, or under 5 if that zero is sharp."], "values": {"unscreened_plasma_energy_of_free_electrons_eV": 6.0, "least_unscreened_plasma_energy_over_polarisations_eV": 5.94, "polarisation_of_plasmon_and_onset": "none, as they are those of the mean ε", "lowest_plasmon_eV": null, "interband_onset_eV": null, "reflectance_percent": {"450 nm": 54, "550 nm": 60, "633 nm": 63, "650 nm": 63}, "permittivity_at_633_nm": {"ε1": -8.5, "ε2": 16}, "interband_ε2": {"0.5 eV": 12, "0.75 eV": 27, "1 eV": 29, "1.25 eV": 26, "1.5 eV": 19, "2 eV": 15, "3 eV": 8.4, "5 eV": 4.0}, "plasmonic_quality_−ε1/ε2_at_633_nm": 0.54, "colour_CIELAB": {"L*": 82, "a*": 1, "b*": 5, "C*": 5}, "sunlight_absorbed_by_an_opaque_piece_percent": 34, "daylight_through_a_10_nm_film_percent": 31, "width_of_hyperbolic_range_eV": 0.0, "absorption_of_a_small_sphere_in_water_um2_per_um3": {"400 to 700 nm": 23, "700 to 1350 nm": 5.3}, "mean_interband_ε2_from_800_to_2500_nm": 24}, "structure": {"cell": {"a": 3.199, "c": 15.99}, "sites": [["Pd", "2g", 0, 0, 0.2035], ["Pd", "2g", 0, 0, 0.4012], ["Ag", "1a", 0, 0, 0], ["Ag", "1d", 0.5, 0.5, 0.5], ["Ag", "2h", 0.5, 0.5, 0.1052], ["Ag", "2h", 0.5, 0.5, 0.3029]], "relaxed_in": "r²SCAN", "starting_structure": "a guess, made by putting other elements into another crystal's structure, and relaxing or resizing it with learned potentials"}, "ground_state": {"method": "r²SCAN", "program": "dft", "energy_above_hull_meV_per_atom": 39, "magnetic_order": "none"}, "notes_on_the_results": {"notes": ["The free electrons' plasma energy is 6.00 eV (6.0 across c and 5.9 along c). The mean ε₁ first rises through zero at 6.42 eV, but with an ε₂ of 2.4 that is too damped to count as a plasmon. With such a loss a zero counts only if its width is under a fifth of its energy, and this one's width is 4.05 eV. The mean ε has no plasmon up to 24 eV.", "Up to 8 eV, the mean ε₂ of the transitions between bands has a local peak of 30 at 0.9 eV. It is already over 1 at 0.3 eV, the lowest energy that is looked at, so no onset is given.", "The absorption of a small sphere of it in water has no strong, clear peak between 0.5 and 5 eV, but rises to 97 μm² per μm³ by 5 eV. The sphere's plasmon needs ε₁ near −3.5 and a small ε₂.", "From 6.39 eV to 6.48 eV, ε₁ is negative for one polarisation and positive for another. But to count as hyperbolic it has to be larger in size than ε₂ in both, and no such range is 0.05 eV wide. Within that stretch it comes nearest at 6.43 eV, where ε is 0.05 + 2.4i across c and −0.05 + 2.4i along c."]}, "run_times": {"this_property": ["r²SCAN single point with independent-particle optics (10 atoms, 392 k-points, 165 bands, k·p interpolation between the k-points): 2.1 min on 4 vCPUs (AMD EPYC)."]}}